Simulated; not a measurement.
{"film": "amorphous In–Ga oxide (In:Ga = 3:1)", "defect": "one added Cl", "series": "Added Cl atoms in amorphous In–Ga oxide (In:Ga = 3:1), from site to site", "method": "Plane-wave PAW DFT in our DFT code, at the one k-point (¼, ¼, ¼) and at the film's own fixed lattice. r²SCAN found the structures, with the middle of a smooth cutoff at 330 eV in the searches and then at 540 eV. HSE06, DD-PBE0 and HISS are single points at those structures, at 510 eV. DD-PBE0 has 1/ε∞ = 0.255 of exact exchange, by the film's calculated ε∞, and HISS is a double range-separated hybrid. An even number of electrons was relaxed without spin, and then tested for a lower magnetic state in r²SCAN, but not in the hybrids. \"HSE06, relaxed\" is no single point, but has each structure converged again in HSE06. At each charge DFT relaxed starting structures about the site. Where a first round of those gave a form of the wanted sort, with an even number of electrons, a learned potential proposed more. The lowest form of that sort was taken, which needn't be the lowest in the cell. Where hops were searched, it then settled, step by step, into any lower minimum that it reaches with its charge kept, either over less than 0.2 eV or, if that minimum is no hop away, by a way no higher than its lowest hop. The film wasn't annealed about it. Only the ion Cl⁻ was searched, between the film's atoms or in the place of an O that it pushes out. The first starts lay within about 3.5 Å of the chosen O, and were followed wherever they relaxed to. A formation energy has the Fermi level at the same method's conduction edge, counts Cl from ½Cl₂ at rest, and has Kumagai and Oba's correction for a charge's images. The edges are from a 2×2×2 mesh through Γ. Electrons that spread over more than a quarter of the atoms are the band's, and give no value. Atoms' charges and spins, lengths and harmonic wavenumbers are r²SCAN's, the last with all but the defect's own atoms held. A free energy adds the ideal gases, those atoms' modes and an O₂'s spin states, less the chosen O's three modes for each O of the film that those atoms include or replace, and no other change in the film's vibrations or edges. To see whether the glass itself had relaxed, each of r²SCAN's forms was undone and relaxed, which can miss a gain. A form one hop away wasn't, and may include one. It's the end of a hop that was recorded, and others may end lower. In, Ga and Zn count as bonded to O, F or N within 2.65, 2.35 and 2.5 Å, and to Cl within 0.35 more. Two anions are bonded within 2.1 Å, or 2.3 with Cl. A metal's count of O leaves out an added O₂. Its bond to O is broken or made if it passes that length by 0.15 Å on both sides. Coordinates are in Å from the middle of the defect's anions, or from the O that has most of a lone hole, as are a form's distances to the chosen site and to other forms. The film's change leaves out any atom that is added or taken out, with its bonds.", "film's_making": "The film is modelled by 8 cubic, periodic and stoichiometric cells of 180 atoms, with no surface and no hydrogen of their own. A learned potential cooled each from a melt, at 10 K/ps from 1,900 to 700 K, at no pressure. r²SCAN relaxed the cells to zero pressure, though a cube keeps a shear stress of about 1 GPa, and aged them: it put a vacancy (neutral, and +2) or a proton at each O, or a hydride beside each metal atom, relaxed, undid that and relaxed again, and kept any form that was over 0.04 eV lower with no O–O or metal–metal bond. A wider search can still find lower ones. A sputtered or ALD film isn't made so, and its structure may differ.", "known_errors": "At 30 sites of ten such defects in three compositions, r²SCAN's search was repeated with up to twice the starts and other random shakes. Of their 55 forms, 51 kept their energy within 0.05 eV. The other four differed by 0.3 to 0.5 eV (20 to 35% of r²SCAN's mean gap), two each way, so a search can miss a lower form. In cells four times as large, relaxed again in r²SCAN at the lower cutoff and with no new search, 55 formation energies moved by 0.13 eV, and 39 levels by 0.12 (root mean squares; both about 9% of that gap). Those of charged added O, of two holes and of two trapped electrons moved by up to 0.5. At the same structures, 16 r²SCAN levels differed in VASP by 0.04 eV, and 47 formation energies by 0.08 (root mean squares; 3 and 6% of that gap).", "lab_check": "No energy or level of this defect in an amorphous film was compared with a measurement, so those and their trends with composition are unchecked. In crystals, the enthalpies of making ZnCl₂, GaCl₃ and InCl₃ from their metals' oxides and Cl₂, with O₂ given off, were compared with measured ones, at 298 K and with r²SCAN's harmonic modes. HSE06's were 0.06 eV off for each Cl (a root mean square; 25% of these small enthalpies), within our bar of 0.2 eV, r²SCAN's 28%, DD-PBE0's 24% and HISS's 9%. HSE06's changes between metals were off by 12% of the measured changes, within our bar of 50%. None has dispersion, which would lower these open crystals, so errors may cancel there. HSE06's gap of amorphous InGaZnO₄ is 21% under measured ones, and DD-PBE0's and HISS's are 8 to 9% over.", "cell": {"atoms": "In54 Ga18 O108", "side_Å": 13.26, "film's_density_g/cm³": 6.51}, "site": "cell 7, site 149, an O that was chosen at random, apart from its cell's others", "cell's_gap_eV": {"r²SCAN": 1.27, "HSE06": 2.28, "DD-PBE0": 3.02, "HISS": 3.25, "HSE06, relaxed": 2.34}, "calculated_static_permittivity_in_the_correction": 15.0, "charges": [{"charge": "−1", "starting_structures": "45", "it_is": "a chloride ion", "its_anions": [{"atom": "Cl", "its_metals_(and_how_many_O_each_has)": "In at 2.63 Å (4 O), In at 2.63 Å (4 O), In at 2.75 Å (6 O), In at 2.85 Å (4 O)", "Bader_charge_e": -0.67}], "from_the_chosen_site_Å": 4.99, "film's_change": {"furthest_move": "In by 1.59 Å", "move_over_0.5_Å": "3 In and 6 O", "bonds_broken": "6 In–O and 2 Ga–O", "bonds_made": "6 In–O and 1 Ga–O"}, "atoms_within_3.5_Å_xyz": "Cl 0.00 0.00 0.00; In 0.80 0.72 2.40; In 2.54 -0.03 -0.67; In -0.53 1.80 -2.01; In -2.29 -1.25 -1.16; O -0.64 -2.41 -1.45; O 1.64 1.16 -2.09; O -1.34 2.57 -0.26; O -0.67 -0.72 2.75; O 2.66 0.25 1.39; O -2.99 -0.47 0.58; O -2.09 0.32 -2.50; Ga -2.27 -1.33 2.05; O 2.32 -1.87 -1.64; O 1.53 -2.72 1.40", "its_own_atoms'_wavenumbers_cm⁻¹": [242, 236, 175], "formation_energy_eV": {"r²SCAN": -0.12, "HSE06": 0.08, "DD-PBE0": -0.27, "HISS": -0.51, "HSE06, relaxed": 0.04}, "of_which_the_images'_correction_in_r²SCAN_eV": 0.14, "to_add_for_a_free_energy_eV": {"against": "1 bar of Cl₂"}}], "notes": ["At charge −1, this is the form into which it settled while its hops were searched, 0.27 eV under the first search's lowest in r²SCAN.", "At charge −1, the film doesn't go back once the defect is undone, but in r²SCAN stays 0.06 eV over where it began."], "note_on_the_runs": "A run of rough relaxations has up to four, with the time of all and the steps of the longest.", "run_times": ["rough r²SCAN relaxations of a search, in our DFT code, 16 runs (180 to 181 atoms): 152 to 2,429 s each on 4 vCPUs (AMD EPYC, Intel Xeon).", "relaxations with a learned potential, and not DFT (181 atoms): 8 s on one shared H100.", "r²SCAN relaxation and single point, in our DFT code, 4 runs (180 to 181 atoms): 232 to 432 s each on 8 vCPUs (AMD EPYC, Intel Xeon).", "single points in HSE06, DD-PBE0, HISS, with the search for lower states, in our DFT code (181 atoms): 1,046 s on 16 vCPUs (AMD EPYC).", "HSE06 relaxation and single point, in our DFT code (181 atoms): 699 s on 16 vCPUs (AMD EPYC).", "r²SCAN force constants by finite differences, in our DFT code, 3 runs (180 to 181 atoms): 189 to 382 s each on 8 vCPUs (AMD EPYC, Intel Xeon).", "the molecule Cl₂ in each method, with its modes, in our DFT code (2 atoms): 215 s on 8 vCPUs (AMD EPYC 9755).", "single points in HSE06, DD-PBE0, HISS, with the search for lower states, in our DFT code (181 atoms): 68 s on one H100.", "HSE06 relaxation and single point, in our DFT code (181 atoms): 24 s on one H100.", "rough r²SCAN relaxations of a search, in our DFT code (180 atoms): 9 s on one H200.", "r²SCAN relaxation and single point, in our DFT code (180 atoms): 24 s on one H200.", "single points in HSE06, DD-PBE0, HISS, with the search for lower states, in our DFT code (180 atoms): 54 s on one H200.", "HSE06 relaxation and single point, in our DFT code (180 atoms): 24 s on one H200.", "single points in r²SCAN, HSE06, DD-PBE0, HISS, with the search for lower states, in our DFT code (180 atoms): 154 s on one H200.", "single points in HSE06, with the search for lower states, in our DFT code (180 atoms): 47 s on one H200."]}